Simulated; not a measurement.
{"step": "Ru(cymene)(tmm)* → Ru(CH2C(CH)CH2)(cymene)* + H*", "covered_by": "NH*, 12 in the cell, or 7.5 a nm²", "abbreviations": {"tmm": "trimethylenemethane, C4H6", "cymene": "p-cymene, C10H14"}, "face": "Ru(0001)", "about": "Part of a network of reactions for the thermal atomic layer deposition of Ru on itself. The slab was cut from the crystal at rev-vdW-DF2's lattice (a = 2.711, c = 4.276 Å), and is 6.4 Å thick, with its lowest 50% of atoms held. In rev-vdW-DF2's tests of this slab with Cl, CO and an adatom, a finer k-mesh than the energies' moved an energy of adsorption by up to 0.01 eV (0.5%), a wider cell (where the site was the same) by 0.01 eV (0.6%), and more held layers by 0.07 eV (3.3%), where the percentages are of those energies' mean size.", "method": "Plane-wave PAW DFT in our DFT code. rev-vdW-DF2 made the structures and vibrations, from starts that learned potentials proposed, and r²SCAN+rVV10, optB88-vdW and RPBE are single points on those structures. optB88-vdW is close kin to rev-vdW-DF2, so their agreement shows little. RPBE has no dispersion, so it binds large fragments too weakly, to the slab and to each other. A star marks what is adsorbed. Energies are electronic, with no zero-point energy unless they say so. PET-MAD ran with D3 dispersion. The slab is Ru100, with its lowest 50 atoms held, in a cell of 1.59 nm² by 27.5 Å, with a dipole correction. Its k-mesh is 2×2 shifted for structures and 3×3 shifted for energies, which are extrapolated from a Gaussian smearing of 0.2 eV. Each energy had a search for lower electronic states. rev-vdW-DF2's also tested for a magnet, and the other methods have spin only where it found one. In a bond or a structure the slab's atoms are marked (s) and the layer's (l), and z is from the slab's highest atom under the layer alone. Atoms count as bonded within 1.22 times the sum of their covalent radii plus 0.1 Å, and hollows of different stacking aren't told apart. Wavenumbers are with the slab held still, so by the reduced mass the stretch of a bond to one of its atoms is too low, by up to about half where that atom is much the lighter. The layer is held still too, so the stretch of a heavy atom's bond to one of its light atoms can be several times too low. The layer's copies are spectators, and whatever the equation names is added to them. Every structure has that same count, which stay whole on the slab but are arranged anew, and its energy is taken against the layer alone, as its own search arranged it, which needn't be the lowest way. What is added can squeeze the spectators into the rest of a small cell, which can cost more than on a wide face at this coverage. Only a metal atom that is added, bare or in a complex, may bond to spectators, and not if one of its ligands is their like. Any other bond to one counts as another species, and so as another step. Whether such a layer would form, or last at a process's temperature, isn't tested here. Each reactant and product is at its lowest found, in a cell of its own with the whole layer. But Ru(cymene)(tmm)* was sought by landing the free molecule, so a lower form may lie behind a barrier. A path may pass through such a form, and the values still count from the given one.", "the_layer_alone_in_rev-vdW-DF2": {"copies_by_their_bonds": {"N to 3 Ru": 12}}, "search": "The learned potential PET-MAD began 18 scans and 40 guesses with the bonds half made, tried tops in 128 further arrangements of the spectators, and refined the lowest. DFT tried 1 of its lowest paths, and a lower one may exist. Moves between sites, of the spectators too, are taken to be faster than the step.", "known_errors": ["Against 15 barriers of small molecules on Ru, Rh, Ir and NiAl, derived from measurements (three are those of functionals that match molecular beams, one of them RPBE), the mean absolute error was 0.41 eV (46% of the mean size) in rev-vdW-DF2, 0.50 (55%) in r²SCAN+rVV10, 0.35 (39%) in optB88-vdW and 0.16 (18%) in RPBE. On average rev-vdW-DF2 put the 7 from the gas 0.56 eV (77%) too low, the 5 splittings on the surface 0.29 eV (31%) too low and the 3 recombinations 0.28 eV (22%) too high. In rev-vdW-DF2, 29 differences between them of over 0.2 eV (0.87 on average) were 58% off, and 86% had the right sign. So rev-vdW-DF2 missed our pass mark (0.2 eV and 25%, with differences under 50% off and 85% right in sign). RPBE met it. Trends between faces are barely tested. No measured case had a halogen, a precursor or a large ligand, or was on Mo or a silicide.", "In all 26 whole reactions that were checked against tabulated enthalpies (of metal halides, carbonyls and RuO₄), all four methods put the way from the gaseous precursor to the film too far uphill, by a mean 1.6 to 1.9 eV a molecule (47% to 57% of the mean size). Their spread doesn't show this error, and how it's shared among the steps is unknown.", "That check is of clean faces. Among spectators only two values were checked, water's binding among O on Ru and CO's barrier to burning among O on Rh (with 0.44 of a layer, against the measured 0.5), and the mean absolute error was 0.18 eV (20% of the mean size) in rev-vdW-DF2, 0.33 (37%) in r²SCAN+rVV10, 0.18 (21%) in optB88-vdW and 0.27 (30%) in RPBE. These are too few for a pass.", "A lower arrangement may exist. A fragment that is no step's reactant has seldom had such a start.", "Of 161 random states and tops on covered faces, a search twice as long from another seed found one lower by over 0.1 eV for 29 (18%), by 1.12 eV at most, and only a higher one for 25. It found one for 1 of the 2 that had none.", "In 14 random cases with no spin in the narrower cells, VASP's r²SCAN+rVV10 gave the saddles' heights over their two ends within 0.008 eV of this program's on average (1.0% of their mean size), and 0.04 eV at worst."], "outcome": "The top is a saddle that was converged on DFT's forces, with a negative curvature along its mode. DFT relaxations from its two sides gave the structures before and after it. Those could stop at 0.05 eV/Å, so either may be a shelf and no true minimum.", "top_above_the_reactants_eV": {"covered": {"rev-vdW-DF2": 0.86, "r²SCAN+rVV10": 0.78, "optB88-vdW": 1.01, "RPBE": 1.6, "range": "0.82 eV, 77% of their mean size (0.23 eV without RPBE)"}}, "top_above_the_free_molecule_eV": {"covered": {"rev-vdW-DF2": -0.1, "r²SCAN+rVV10": -0.41, "optB88-vdW": -0.21, "RPBE": 2.03, "range": "2.44 eV, 355% of their mean size (0.31 eV without RPBE)", "signs": "differ, but only by RPBE's"}}, "rates": {"about": "By transition-state theory, at kT/h over the highest in free energy of the top and the two sides, with no tunnelling, diffusion or count of equivalent paths. Where two fragments meet, a constant is per site, and is to be multiplied by both coverages. The adsorbate's atoms vibrate harmonically on a rigid slab, with imaginary modes and those under 50 cm⁻¹ raised to that, which understates the entropy of what is loosely bound. They leave out the layer's own vibrations and the entropy of its arrangements. The products apart have no energy here, so no rise to them is counted.", "°C": [200, 300, 400], "forward": {"rev-vdW-DF2_zero_point_change_to_the_top_eV": -0.19, "rev-vdW-DF2_prefactor_over_the_top_at_300_°C_per_s": "2.0e+12", "log10_rate_constant_per_s": {"rev-vdW-DF2": [5.1, 6.4, 7.3], "r²SCAN+rVV10": [6.0, 7.2, 8.0], "optB88-vdW": [3.6, 5.1, 6.3], "RPBE": [-2.7, 0.0, 1.9], "range": [8.7, 7.2, 6.1], "range_without_RPBE": [2.4, 2.1, 1.7]}}, "from_the_gas": {"about": "Of an ideal gas that is trapped at every collision, and then either leaves or takes this step, on 15 sites a nm². It assumes a free way to where the path begins, which may be a ready hole in the layer, so the real chance may be orders of magnitude lower.", "collisions_per_site_and_s_at_10_Pa": [4700.0, 4300.0, 4000.0], "log10_chance_per_collision_if_the_way_in_is_free": {"rev-vdW-DF2": [-3.6, -3.9, -4.1], "r²SCAN+rVV10": [-0.5, -1.2, -1.7], "optB88-vdW": [-2.5, -2.9, -3.2], "RPBE": [-26.4, -22.7, -20.0], "range": [25.9, 21.5, 18.3], "range_without_RPBE": [3.1, 2.7, 2.4]}}}, "in_rev-vdW-DF2": {"apart": {"Ru(cymene)(tmm)*": "it lies clear of the slab"}, "along_the_path": {"before": {"eV_against_the_top_on_the_structures_mesh": -0.89, "parting_C9–H10_Å": 1.1, "bonded": "no bond to the slab"}, "top": {"eV_against_the_top_on_the_structures_mesh": 0.0, "parting_C9–H10_Å": 1.61, "bonded": "C to 1 Ru; H to 1 Ru"}, "after": {"eV_against_the_top_on_the_structures_mesh": -0.24, "parting_C9–H10_Å": 2.24, "bonded": "C to 1 Ru; H to 3 Ru"}}, "at_the_top": {"bonds_to_the_slab_Å": {"C9–Ru(s)": [2.18], "H10–Ru(s)": [1.76]}, "own_bonds_Å": {"Ru1–C2": 2.18, "Ru1–C5": 2.06, "C2–C5": 1.44, "Ru1–C6": 2.17, "C5–C6": 1.45, "Ru1–C9": 2.41, "C5–C9": 1.44, "Ru1–C16": 2.26, "C12–C16": 1.5, "Ru1–C17": 2.19, "C16–C17": 1.43, "Ru1–C19": 2.22, "C17–C19": 1.43, "Ru1–C21": 2.23, "C19–C21": 1.43, "C21–C22": 1.52, "C22–C24": 1.53, "C22–C28": 1.54, "Ru1–C32": 2.28, "C21–C32": 1.43, "Ru1–C34": 2.24, "C16–C34": 1.42, "C32–C34": 1.42}, "bader_charge_e": -0.26, "bader_charges_e": {"Ru1": 0.63, "C2": -0.17, "C5": -0.08, "C6": -0.16, "C9": -0.29, "C12": 0.04, "C16": -0.07, "C17": -0.08, "C19": -0.1, "C21": -0.07, "C22": 0.08, "C24": 0.03, "C28": 0.02, "C32": -0.12, "C34": -0.09}, "work_function_eV": {"the_layer_alone": 3.21, "with_it": 3.08}, "wavenumbers_cm-1": "962i 24 38 43 53 66 74 106 116 123 151 182 204 214 219 230 242 256 267 293 326 340 366 402 406 410 428 434 456 492 498 537 621 642 653 675 733 750 787 791 793 809 842 870 878 901 904 907 922 941 957 959 965 978 1008 1013 1040 1080 1102 1126 1139 1172 1191 1205 1258 1294 1302 1310 1329 1342 1356 1361 1366 1368 1377 1426 1431 1433 1434 1438 1440 1448 1455 1461 1469 1510 2903 2922 2927 2941 2975 2977 2994 2998 3000 3005 3006 3025 3026 3048 3064 3075 3085 3088 3115", "to_the_nearest_spectators_Å": ["H35–H(l) 1.91", "H23–H(l) 2.29", "H11–N(l) 2.41"]}}, "notes": ["Ru(cymene)(tmm)* is bound differently on the clean face (C to 1 Ru (×3); H to 1 Ru), so the two faces' values are of unlike states.", "The clean face's top is no saddle.", "Where a top lies below the reactants or the products, the barrier is only the rise to the higher of those.", "In RPBE the reactant lies above the free molecule at this structure, so barriers and rates from that state mean little there."], "doubts": ["The barrier to getting through the layer from the gas has no estimate here, and may be what limits this step."], "run_times": ["a search for a fragment's layers with the learned potential PET-MAD (162 atoms): 2,599 s on 16 vCPUs (AMD EPYC).", "anneals by molecular dynamics, and relaxations with a learned potential, and not DFT (124 atoms): 93 s on one shared H100.", "relaxations with a learned potential, and not DFT (124 atoms): 1 s on one shared H100.", "rev-vdW-DF2 relaxation of a slab in our DFT code, 4 runs (124 atoms): 105 to 121 s each on 16 vCPUs (AMD EPYC).", "rev-vdW-DF2 single point on a slab in our DFT code, with a search for lower electronic states, 3 runs (124 atoms): 66 to 900 s each on 16 vCPUs (AMD EPYC).", "a search for a fragment's poses with the learned potential PET-MAD (135 atoms): 1,266 s on 16 vCPUs (AMD EPYC).", "a search for a step's saddles with the learned potential PET-MAD, 2 runs (135 to 159 atoms): 4,513 to 5,756 s each on 16 vCPUs (AMD EPYC).", "a search for a fragment's poses among spectators with the learned potential PET-MAD (159 atoms): 1,020 s on 16 vCPUs (AMD EPYC).", "rev-vdW-DF2 search for a saddle and its ends in our DFT code, with the learned potential PET-MAD choosing the steps (159 atoms): 2,328 s on 16 vCPUs (AMD EPYC).", "r²SCAN+rVV10 single point on a slab in our DFT code, with a search for lower electronic states, 2 runs (124 to 159 atoms): 358 to 633 s each on 16 vCPUs (AMD EPYC, Intel Xeon).", "optB88-vdW single point on a slab in our DFT code, with a search for lower electronic states, 2 runs (124 to 159 atoms): 111 to 315 s each on 16 vCPUs (AMD EPYC, Intel Xeon).", "RPBE single point on a slab in our DFT code, with a search for lower electronic states, 2 runs (124 to 159 atoms): 78 to 219 s each on 16 vCPUs (AMD EPYC, Intel Xeon).", "a run of our DFT code that needed more memory (159 atoms): 399 s on 16 vCPUs (AMD EPYC).", "rev-vdW-DF2 single point on a slab in our DFT code, with a search for lower electronic states (159 atoms): 490 s on 32 vCPUs (AMD EPYC).", "rev-vdW-DF2 force constants of an adsorbate by finite differences in our DFT code, 6 runs (159 atoms): 1,716 to 5,317 s each on 16 vCPUs (AMD EPYC, Intel Xeon)."]}